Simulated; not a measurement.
{"material": "amorphous SiO₂/largely crystalline HfO₂ with an oxide layer of 50% Ga and 50% Y", "family": "dipole layers between amorphous silica and largely crystalline hafnia", "design": {"dopant": "Ga", "codopant": "Y", "share": 50}, "added_cations_1e14_per_cm2": {"Ga": 3.63, "Y": 3.63}, "method": "Learned potentials made this structure. NEP89 quenched the two films, and PET-MAD relaxed them, and then, with every mass set to 25 u, melted the middle of the stack at 5000 K, held it at 3200 K for 4.5 ps, cooled it to 1400 K in 9 ps and then to 100 K, and relaxed it. r²SCAN at 500 eV (PAW, Γ point, dipole correction) then relaxed it for up to 12 steps, towards 0.12 eV/Å. Atoms tagged 0 stayed where the potentials put them, and those tagged 2 moved as one body. The undoped stacks' and crystalline oxides' values were calculated beforehand in the DFT code, with the same PAW files. A threshold shift is the vacuum step of a blank, which is the same stack with a layer of HfO₂, less this stack's.", "check_against_measurements": "This method missed its check: for six elements, differences between mean shifts were 0.32 V off, where 0.25 was allowed and predicting no change gives 0.44. That supports a large change's direction, and not its size. The other quantities are unchecked. No measured shift was compared for Ga. Measured with Y alone, in other stacks: −0.14 V for 0.1 nm of its oxide, and −0.22 V for 0.7 nm (Zheng et al., IEEE Transactions on Electron Devices, 2022).", "limits": "There is no silicon channel, gate metal or fixed charge, and the layer was put at the interface by hand. The potentials have no explicit long-range electrostatics. PET-MAD's energies favour large dipoles more than r²SCAN's do, so it probably exaggerates differences between layers. The slab's free faces can set its gap. The melt's height is fixed by an assumed volume for each oxide, which the added thickness mostly repeats.", "note": "This is one small glass. Its step scatters from glass to glass by 0.6 to 1.2 V, depending on the layer, so only the mean of many is a prediction. A state's shares are as the DFT code divides it among the atoms, and another division would give other shares.", "zero_of_the_shifts": "The blank only adds HfO₂ to HfO₂, which should shift nothing, yet its vacuum step lies 0.26 ± 0.05 V from that of the stack with no layer, for an unknown cause. So the zero of these shifts is unsure by about that much, and those from the blank were mostly more negative than the measured ones. This layer's mean shift is negative from the blank and positive from the stack with no layer, so the calculation doesn't show which way it moves a threshold.", "threshold_shift_of_all_cells_V": {"mean": -0.249, "standard_error": 0.071, "cells": 126, "mean_from_the_stack_with_no_layer": 0.009}, "r2SCAN": {"vacuum_step_hafnia_less_silica_eV": -0.939, "slab_gap_eV": 3.804, "highest_filled_state_shares": {"Si": 0.03, "O": 0.95, "Hf": 0.01, "Ga": 0.0, "Y": 0.01}, "lowest_empty_state_shares": {"Si": 0.08, "O": 0.58, "Hf": 0.11, "Ga": 0.2, "Y": 0.03}, "threshold_shift_V": -0.894, "largest_force_left_eV_per_angstrom": 0.08, "dopants": {"Ga": {"effective_coordination_number": 3.86, "oxygen_bond_angstrom": 1.877, "share_of_its_oxygens_on_Si": 0.5, "share_of_its_oxygens_on_Hf": 0.5}, "Y": {"effective_coordination_number": 5.64, "oxygen_bond_angstrom": 2.292, "share_of_its_oxygens_on_Si": 0.5, "share_of_its_oxygens_on_Hf": 0.44}}, "Si_O_Si_bridges": 42, "oxygens_on_one_Si": 12, "O_O_bonds": 0}, "structure_from_the_learned_potentials": {"cell_angstrom": [10.5, 10.5, 29.0], "elements": "Si O O O O Si O Si O O O O O O O O Si O O O O Si Si O Si Si Si Si O O O O O O O O O Si O O O Si Si O O O Si O Si Si Si Si O O Si O O O O O O O Si Si O O Si Si O Si O O Hf O O O Hf O O Hf O Hf Hf Hf O O O Hf Hf Hf O O O O O O O O O O O Hf O Hf Hf O O O Hf Hf O Hf O Hf O O O O O Hf Hf O O O O O Hf O O O O Hf Hf O Hf O O O O O O O Hf Hf O O Ga Y Y O O O O O O O O O Y Ga Ga Ga Y O", "tags": "11111001100110100000000001110111011111111100100110011011011010110000000121211111112121121212121212212222112111111121222221222111221221112222122211111111111111111111", "positions_angstrom": [[2.638, 9.869, 11.076], [7.678, 5.175, 11.882], [7.65, 9.896, 12.64], [2.351, 8.308, 10.939], [4.08, 10.479, 10.464], [8.188, 0.898, 6.857], [1.486, 5.811, 5.208], [5.241, 2.996, 12.622], [0.8, 6.543, 12.175], [5.612, 6.841, 7.205], [10.018, 4.666, 8.468], [9.668, 2.8, 12.172], [8.729, 5.453, 16.129], [2.063, 1.444, 7.828], [8.777, 8.989, 10.42], [3.98, 1.221, 5.88], [5.26, 0.381, 6.45], [0.76, 6.857, 7.524], [5.217, 0.581, 8.051], [10.128, 4.132, 5.961], [8.543, 2.496, 7.184], [6.962, 6.324, 8.003], [1.515, 7.2, 6.118], [6.756, 0.891, 6.045], [4.861, 9.972, 9.159], [2.074, 6.717, 11.204], [10.434, 1.884, 11.041], [10.177, 2.669, 13.744], [9.312, 0.175, 5.883], [5.505, 3.88, 11.264], [3.418, 6.403, 12.112], [1.288, 7.699, 14.5], [3.102, 7.544, 6.331], [9.876, 0.489, 11.583], [5.708, 3.82, 13.944], [5.969, 1.459, 12.584], [6.312, 9.578, 9.906], [2.284, 1.816, 12.62], [1.606, 10.409, 9.977], [10.365, 1.706, 9.398], [6.672, 5.336, 9.266], [4.876, 7.193, 12.325], [1.259, 4.335, 5.922], [4.125, 8.691, 8.466], [1.686, 5.894, 9.798], [7.865, 5.227, 7.138], [2.407, 1.551, 6.198], [10.21, 8.864, 12.716], [0.11, 7.427, 13.367], [0.943, 5.465, 8.345], [9.067, 4.085, 7.217], [7.793, 9.149, 9.174], [7.283, 9.541, 16.085], [0.387, 9.993, 7.747], [9.095, 9.636, 11.882], [9.96, 4.148, 14.288], [1.448, 0.438, 5.502], [9.36, 1.604, 14.78], [4.738, 8.842, 12.337], [7.754, 7.709, 8.436], [1.503, 2.272, 11.265], [8.077, 10.421, 8.202], [6.448, 5.222, 10.89], [2.148, 7.066, 15.702], [0.643, 8.482, 5.565], [5.111, 9.277, 6.126], [0.287, 9.986, 6.124], [4.492, 8.036, 7.009], [2.027, 2.975, 5.464], [0.948, 0.635, 8.749], [1.867, 4.512, 7.425], [1.223, 2.117, 13.814], [8.382, 9.636, 22.253], [0.449, 2.338, 19.138], [4.501, 9.629, 23.739], [5.979, 6.191, 19.51], [9.759, 0.857, 19.658], [5.0, 10.48, 15.136], [5.769, 0.752, 17.971], [1.828, 6.173, 18.467], [8.144, 7.763, 18.156], [4.936, 7.939, 19.705], [0.547, 0.875, 23.35], [1.854, 9.659, 18.428], [7.267, 0.887, 21.97], [0.54, 3.07, 16.719], [8.58, 2.55, 20.178], [5.798, 0.882, 23.364], [7.536, 5.836, 17.662], [3.139, 6.12, 22.259], [3.438, 9.488, 19.982], [1.692, 9.622, 23.778], [3.4, 6.319, 20.007], [4.501, 6.124, 23.741], [3.428, 4.713, 17.973], [1.694, 6.12, 23.778], [8.578, 1.033, 17.824], [6.946, 6.136, 23.792], [1.696, 2.621, 23.777], [1.393, 4.465, 19.362], [4.551, 4.38, 21.776], [0.549, 7.873, 23.355], [4.547, 0.877, 21.778], [0.548, 4.372, 23.354], [2.26, 2.861, 18.207], [1.11, 7.855, 19.318], [4.504, 2.632, 23.733], [8.674, 6.002, 20.227], [7.088, 2.562, 18.15], [9.621, 7.669, 19.607], [0.548, 0.057, 17.21], [4.599, 0.837, 19.663], [5.984, 4.301, 17.801], [9.888, 4.225, 19.623], [9.794, 0.887, 21.766], [3.347, 2.687, 20.014], [9.798, 7.881, 21.771], [4.551, 7.872, 21.781], [9.751, 9.636, 23.724], [5.798, 4.382, 23.366], [8.384, 6.136, 22.259], [5.419, 8.402, 17.775], [7.269, 7.884, 21.973], [6.947, 2.633, 23.786], [6.944, 9.634, 23.783], [0.795, 10.212, 19.938], [4.787, 4.538, 19.551], [6.001, 9.669, 19.926], [2.02, 0.872, 21.962], [9.753, 6.13, 23.732], [5.813, 2.644, 19.719], [8.382, 2.637, 22.255], [3.137, 9.623, 22.26], [2.288, 7.985, 17.068], [7.164, 9.572, 18.101], [10.25, 5.997, 18.412], [9.796, 4.384, 21.77], [2.025, 7.871, 21.969], [7.269, 4.389, 21.975], [2.021, 4.372, 21.964], [3.621, 2.672, 16.487], [9.755, 2.632, 23.726], [5.8, 7.88, 23.368], [3.137, 2.624, 22.256], [2.509, 0.192, 12.462], [5.675, 6.672, 11.03], [10.102, 1.448, 16.562], [7.662, 5.533, 14.024], [4.712, 4.605, 15.908], [6.533, 2.26, 16.144], [9.276, 6.856, 13.946], [5.76, 6.9, 13.648], [3.062, 0.854, 18.243], [6.334, 6.201, 16.095], [8.488, 4.021, 18.168], [8.638, 9.566, 19.905], [3.643, 2.643, 12.776], [1.395, 5.723, 16.323], [7.174, 0.719, 14.702], [5.903, 10.188, 11.934], [4.793, 1.296, 16.36], [10.354, 4.682, 16.015], [5.413, 8.205, 15.536], [3.662, 6.628, 15.376]]}, "structure_after_r2SCAN": {"cell_angstrom": [10.5, 10.5, 29.0], "elements": "Si O O O O Si O Si O O O O O O O O Si O O O O Si Si O Si Si Si Si O O O O O O O O O Si O O O Si Si O O O Si O Si Si Si Si O O Si O O O O O O O Si Si O O Si Si O Si O O Hf O O O Hf O O Hf O Hf Hf Hf O O O Hf Hf Hf O O O O O O O O O O O Hf O Hf Hf O O O Hf Hf O Hf O Hf O O O O O Hf Hf O O O O O Hf O O O O Hf Hf O Hf O O O O O O O Hf Hf O O Ga Y Y O O O O O O O O O Y Ga Ga Ga Y O", "tags": "11111001100110100000000001110111011111111100100110011011011010110000000121211111112121121212121212212222112111111121222221222111221221112222122211111111111111111111", "positions_angstrom": [[2.605, 9.815, 11.074], [7.489, 5.066, 11.79], [7.53, 9.836, 12.565], [2.227, 8.276, 10.906], [4.062, 10.449, 10.466], [8.188, 0.898, 6.857], [1.486, 5.811, 5.208], [5.106, 2.878, 12.51], [0.597, 6.517, 12.064], [5.612, 6.841, 7.205], [10.018, 4.666, 8.468], [9.503, 2.726, 12.05], [8.4, 5.254, 16.001], [2.063, 1.444, 7.828], [8.758, 8.938, 10.408], [3.98, 1.221, 5.88], [5.26, 0.381, 6.45], [0.76, 6.857, 7.524], [5.217, 0.581, 8.051], [10.128, 4.132, 5.961], [8.543, 2.496, 7.184], [6.962, 6.324, 8.003], [1.515, 7.2, 6.118], [6.756, 0.891, 6.045], [4.861, 9.972, 9.159], [1.928, 6.693, 11.182], [10.338, 1.826, 10.981], [9.948, 2.526, 13.636], [9.312, 0.175, 5.883], [5.342, 3.742, 11.128], [3.237, 6.344, 12.1], [1.079, 7.514, 14.434], [3.102, 7.544, 6.331], [9.847, 0.41, 11.545], [5.596, 3.716, 13.802], [5.806, 1.35, 12.493], [6.301, 9.553, 9.881], [2.14, 1.759, 12.589], [1.627, 10.41, 9.954], [10.304, 1.66, 9.347], [6.611, 5.281, 9.196], [4.713, 7.085, 12.209], [1.259, 4.335, 5.922], [4.125, 8.691, 8.466], [1.655, 5.86, 9.781], [7.865, 5.227, 7.138], [2.407, 1.551, 6.198], [10.058, 8.821, 12.779], [-0.105, 7.321, 13.306], [0.943, 5.465, 8.345], [9.067, 4.085, 7.217], [7.79, 9.146, 9.164], [6.975, 9.16, 15.932], [0.387, 9.993, 7.747], [9.01, 9.595, 11.874], [9.674, 3.983, 14.202], [1.448, 0.438, 5.502], [9.116, 1.406, 14.595], [4.601, 8.733, 12.2], [7.754, 7.709, 8.436], [1.399, 2.233, 11.222], [8.077, 10.421, 8.202], [6.276, 5.101, 10.789], [1.922, 6.757, 15.562], [0.643, 8.482, 5.565], [5.111, 9.277, 6.126], [0.287, 9.986, 6.124], [4.492, 8.036, 7.009], [2.027, 2.975, 5.464], [0.948, 0.635, 8.749], [1.867, 4.512, 7.425], [1.019, 2.033, 13.735], [7.925, 9.236, 22.011], [0.057, 1.947, 18.914], [4.044, 9.229, 23.497], [5.545, 5.83, 19.33], [9.364, 0.471, 19.425], [4.755, 10.161, 14.914], [5.429, 0.372, 17.771], [1.463, 5.782, 18.28], [7.785, 7.389, 17.947], [4.5, 7.568, 19.484], [0.09, 0.475, 23.108], [1.482, 9.306, 18.186], [6.81, 0.487, 21.728], [0.227, 2.813, 16.56], [8.133, 2.155, 19.913], [5.342, 0.482, 23.121], [7.157, 5.469, 17.524], [2.682, 5.72, 22.017], [3.007, 9.107, 19.747], [1.235, 9.222, 23.535], [2.972, 5.923, 19.8], [4.044, 5.724, 23.498], [3.064, 4.324, 17.766], [1.237, 5.72, 23.535], [8.243, 0.694, 17.553], [6.49, 5.736, 23.549], [1.24, 2.221, 23.534], [1.021, 4.064, 19.146], [4.094, 3.98, 21.533], [0.093, 7.473, 23.112], [4.091, 0.477, 21.536], [0.092, 3.973, 23.111], [1.902, 2.486, 17.971], [0.681, 7.493, 19.004], [4.048, 2.232, 23.49], [8.237, 5.605, 19.959], [6.723, 2.2, 17.986], [9.222, 7.284, 19.383], [0.236, -0.252, 16.94], [4.21, 0.455, 19.44], [5.636, 3.933, 17.659], [9.514, 3.818, 19.39], [9.337, 0.487, 21.524], [2.927, 2.283, 19.793], [9.342, 7.481, 21.528], [4.095, 7.472, 21.539], [9.295, 9.236, 23.482], [5.341, 3.982, 23.123], [7.928, 5.736, 22.016], [5.075, 8.042, 17.592], [6.813, 7.484, 21.731], [6.49, 2.234, 23.543], [6.487, 9.234, 23.54], [0.377, 9.81, 19.686], [4.386, 4.152, 19.354], [5.582, 9.274, 19.756], [1.564, 0.472, 21.72], [9.296, 5.73, 23.49], [5.393, 2.248, 19.521], [7.926, 2.237, 22.012], [2.68, 9.223, 22.018], [2.141, 7.648, 16.934], [6.787, 9.184, 17.936], [9.884, 5.57, 18.219], [9.339, 3.984, 21.527], [1.568, 7.471, 21.727], [6.812, 3.989, 21.732], [1.564, 3.972, 21.722], [3.294, 2.312, 16.27], [9.298, 2.232, 23.484], [5.343, 7.48, 23.126], [2.68, 2.224, 22.013], [2.424, 0.145, 12.448], [5.444, 6.522, 10.897], [9.801, 1.187, 16.389], [7.433, 5.387, 13.93], [4.43, 4.248, 15.719], [6.164, 1.955, 15.967], [9.056, 6.727, 13.83], [5.609, 6.785, 13.508], [2.717, 0.477, 17.999], [5.98, 5.872, 15.966], [8.153, 3.628, 17.893], [8.215, 9.197, 19.672], [3.498, 2.59, 12.766], [1.085, 5.463, 16.165], [6.969, 0.396, 14.663], [5.772, 10.099, 11.873], [4.466, 0.946, 16.147], [10.008, 4.463, 15.949], [5.078, 7.902, 15.384], [3.386, 6.249, 15.16]]}, "run_times": ["melt and quench of 2 cells with the learned potential PET-MAD, 64 runs (164 atoms): 1,965 to 5,488 s each on 4 vCPUs (AMD EPYC, Intel Xeon).", "r²SCAN relaxation, 127 runs (164 atoms): 103 to 983 s each on 16 vCPUs (AMD EPYC, Intel Xeon).", "HSE06 single point, 4 runs (164 atoms): 441 to 606 s each on 16 vCPUs (AMD EPYC)."]}